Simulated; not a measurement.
{"formula": "RbCdPuS3", "space_group": "P2_1/m", "property": "refractive index and optical absorption", "method": {"name": "r²SCAN+rVV10 by independent particles, moved to HSE06's gap, without excitons, local fields, phonons or spin–orbit coupling", "program": "dft", "known_error": "We have no test on magnets, and in our tests on 54 other crystals with direct gaps over 1.2 eV, it missed the refractive index measured below the gap by 3% on average."}, "notes": ["Spin–orbit coupling, which is left out, splits a partly filled f shell, and may change the gap and this spectrum markedly.", "The onsets share the error of HSE06's gap. We have no test on such magnets, and in our tests on four magnetic dioxides of actinides HSE06 missed the measured gap by 0.3 eV on average.", "The remaining notes are on the crystal's structure and ground state.", "A partly filled 5f shell has several states in r²SCAN, and a calculation can end in one that is up to 0.1 eV per atom above the lowest, with another gap and another ranking of the magnetic orders.", "r²SCAN puts the filled 5f levels of plutonium too high and the empty ones too low, so the real gap may be much wider than r²SCAN's.", "r²SCAN+rVV10 can choose the wrong magnetic order, or give one to a crystal that really has none."], "caution": "Some of these results are doubtful; see the notes after them.", "values": {"refractive_index_at_long_wavelengths": 2.15, "electronic_permittivity": 4.62, "refractive_index_at_589_nm": 2.3, "refractive_index_at_589_nm_by_polarisation": {"at 34° from a": 2.09, "at 50° from c": 2.37, "along b": 2.42}, "birefringence_at_long_wavelengths": 0.21, "birefringence_at_589_nm": 0.335, "abbe_number": null, "onset_of_direct_absorption_at_1_per_μm_eV": 2.28, "onset_above_band_gap_eV": 0.21, "onset_of_direct_absorption_at_10_per_μm_eV": 3.46, "direct_absorption_at_589_nm_per_μm": 0.075, "efficiency_of_an_ideal_solar_cell_0.5_μm_thick_by_direct_absorption_percent": 14.8}, "structure": {"cell": {"a": 8.76, "b": 4.228, "c": 9.751, "beta": 106.38}, "sites": [["Rb", "2e", 0.2126, 0.25, 0.2377], ["Cd", "2e", 0.0893, 0.25, 0.6116], ["Pu", "2e", 0.6715, 0.25, 0.1383], ["S", "2e", 0.1154, 0.25, 0.8707], ["S", "2e", 0.5324, 0.25, 0.8491], ["S", "2e", 0.7865, 0.25, 0.46]], "relaxed_in": "r²SCAN+rVV10", "starting_structure": "a calculated one from the Alexandria database"}, "ground_state": {"method": "r²SCAN+rVV10", "program": "dft", "energy_above_hull_meV_per_atom": 62, "magnetic_order": "ferromagnetic", "kind_of_order_is_decided_in_this_method": false}, "notes_on_the_results": {"notes": ["Every transition is moved up by 1.43 eV, which makes the least direct gap 2.07 eV, as in HSE06. That is also its band gap.", "The transition across r²SCAN+rVV10's least direct gap, at Γ, is forbidden or nearly so: its Kane energy 2|p|²/m is under 0.01 eV. The first transition at that point whose mean Kane energy is 1 eV or more lies 1.57 eV higher.", "Some polarisation reaches 1 per μm at 2.26 eV, and at 2.71 eV all of them do, a spread of 0.45 eV. The first polarisation lies along b and the last at 29° from a, 90° apart.", "Up to 9 eV, the mean ε₂, smoothed by 0.1 eV, has peaks of 0.76 at 2.5 eV, 2.4 at 3.7 eV and 5.9 at 6.7 eV.", "Light of 589 nm lies above the direct gap, so the index there is the real part of a complex one, which we haven't tested and which can change fast with the wavelength. The mean index rises by 0.0110 from 656 to 486 nm, for an Abbe number of 118.7, which doesn't count, since the crystal absorbs at or near those wavelengths.", "Sunlight (AM1.5G) offers 13.1 mA/cm² above the band gap of 2.07 eV, of which a film 500 nm thick on a mirror, with no reflection at its front, absorbs 9.2. With only the radiative loss of a perfect absorber with that gap, a film's efficiency would be 14.8%. That is as uncertain as the absorption near the edge.", "The shift exceeds the gap that it corrects, so the strength of the absorption near the edge is uncertain. Where that absorption is strong, the index is uncertain too, even at long wavelengths. In a magnet one shift for all transitions is crude, and those within an ion's own shell, which colour many such crystals, are missing. With Pu, spin–orbit coupling could lower the edge by anything from almost nothing to about 1.2 eV, and no value from this spectrum is corrected for that. If p, d or f levels of Pu form a band edge, spin–orbit coupling mixes them, which can brighten a weak or forbidden transition, though not one that parity forbids, and can shrink the spread between polarisations. r²SCAN+rVV10 misplaces the f levels of Pu, so the transitions from or to them are unreliable.", "The remaining notes are on the crystal's structure and ground state.", "The ground state's moments on plutonium are the spins alone, without the orbital moments that spin–orbit coupling brings. The real moments on plutonium, and their order, may be quite different, or they may vanish.", "The magnetic order is undecided, since the lowest states are too close to rank with confidence."]}, "run_times": {"this_property": ["HSE06 single point with band energies, 2 runs (12 atoms, 30 k-points, bands at 8 k-points, spin-polarised): 9.2 to 10 min each on 16 vCPUs (Intel Xeon).", "PBEsol+U single point, 2 runs (12 atoms, 12 k-points, spin-polarised): 6 to 12 s each on 4 vCPUs (AMD EPYC).", "PBEsol+U search for the lowest filling of the orbitals (12 atoms, 12 k-points, spin-polarised, light settings): 38 s on 4 vCPUs (AMD EPYC).", "r²SCAN+rVV10 single point with independent-particle optics, 2 runs (12 atoms, 120 k-points, spin-polarised): 2.1 min (1 k-point for the optics, 44 empty bands) and 10 min (86 empty bands, k·p interpolation between the k-points) on 16 vCPUs (Intel Xeon).", "Together these used 8.5 vCPU-hours."]}}